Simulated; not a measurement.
{"formula": "LiNbO2", "space_group": "R3m", "property": "point defect", "of": {"defect": "Cl on O's site", "site": ["O", "3a", 0, 0, 0.4216]}, "method": {"name": "r²SCAN supercell at one k-point, searched from several starting structures in PBEsol, corrected for its size, and set against HSE06's band edges", "program": "VASP 6.6.1, with our DFT code for the band edges and the permittivity, and pydefect 0.10.1 for the correction"}, "notes": ["Cl₂ and O₂ are taken as no richer than at 1000 K and 1 bar, and all else is at 0 K.", "Each charge's spin was chosen at a k-point that splits degenerate levels, and in PBEsol unless another came close there, so a higher one may be the true one. Only the nearest neighbours are listed, so longer bonds may be left out. In such a compound of Nb, HSE06's gap may be too wide as well as too narrow, and the levels' depths err with it. The edges' error also passes into the formation energies of charged states, and of those with a shallow or localised carrier.", "The remaining notes are on the crystal's structure and ground state.", "The gap in r²SCAN is typically 20 to 30% too narrow, by our tests."], "caution": "Some of these results are doubtful; see the notes after them.", "structure": {"cell": {"a": 2.896, "c": 15.904}, "sites": [["Li", "3a", 0, 0, 0], ["Nb", "3a", 0, 0, 0.1717], ["O", "3a", 0, 0, 0.4216], ["O", "3a", 0, 0, 0.5889]], "relaxed_in": "r²SCAN", "starting_structure": "a calculated one from the Alexandria database"}, "values": {"host_band_gap_eV": 2.45, "stable_charges": [1, 0], "further_charges_may_be_stable": true, "transition_levels": [{"charges": "+1/0", "above_valence_band_eV": 1.52, "below_conduction_band_eV": 0.93}], "formation_energy_with_fermi_level_at_valence_band_top_eV": {"+1": 2.08, "0": 3.6}, "formation_energy_with_fermi_level_in_mid_gap_eV": 3.3, "growth_for_these_energies": {"favours_the_defect": "most", "chemical_potentials_from_elements_at_0_K_eV": {"Cl": -2.31, "O": -4.06}, "in_equilibrium_with": ["solid NbO from the Materials Project", "solid LiCl from the Materials Project"]}, "unpaired_electrons": {"+1": 0, "0": 1}, "capture_of_a_carrier": {"charge_before": 0, "captures": "hole", "zero_phonon_line_eV": 1.52, "relaxation_energy_eV": 0.22, "mean_phonon_energy_meV": 57, "huang_rhys_factor": 3.9, "classical_barrier_to_nonradiative_capture_eV": 1.91, "emission_peak_if_radiative_eV": 1.3, "emission_width_at_300_K_eV": 0.29}}, "ground_state": {"method": "r²SCAN", "program": "our DFT code", "energy_above_hull_meV_per_atom": 26, "magnetic_order": "none"}, "notes_on_the_results": {"notes": ["Charges from +1 to −3 were calculated, in a supercell of 80 atoms whose images lie 9.9 Å apart. There, at one mean-value k-point, away from Γ, VASP relaxed 20 defect structures with PBEsol, and then, with r²SCAN, the best at each charge that the defect held. A relaxation stops, often at its first step in the second functional, once it is predicted to gain under 4 meV more in the first or 8 meV in the second, and that gain is counted. One that runs out of steps may have up to 50 meV left. The size correction (after Kumagai and Oba) uses a static permittivity of 8.3 to 18.1 by axis. Of two sites it is on the one that is lowest at a charge of +1, by 0.22 eV in PBEsol. Its other charges were started only there, and on another site its levels may differ.", "Aligned by the mean electrostatic potential, HSE06's valence-band top lies 0.32 eV below r²SCAN's, and its conduction-band bottom 0.29 eV above r²SCAN's, whose gap is 1.83 eV with the supercell's settings. Unless it is said below, a deep level stays put while those edges move, so its depth changes by that edge's shift.", "It isn't clear whether one of its orbitals shifts with a band edge from r²SCAN to HSE06, which leaves its acceptor level (between 1.89 and 2.45 eV above the valence-band top) unsettled.", "At a charge of +1, it has 3 Li at 2.27 Å and 3 Nb at 2.44 Å, where O had 3 Nb at 2.13 Å and 3 Li at 2.18 Å, and lies 0.4 Å off the site. At a charge of 0, with one unpaired electron and 65% of the atoms' spin on three Nb, it has 3 Li at 2.25 Å and 3 Nb at 2.45 to 2.49 Å, where O had 3 Nb at 2.13 Å and 3 Li at 2.18 Å, and lies 0.4 Å off the site. At a charge of −1, it has 3 Li at 2.24 Å and 3 Nb at 2.47 to 2.52 Å, where O had 3 Nb at 2.13 Å and 3 Li at 2.18 Å, and lies 0.4 Å off the site.", "At a charge of 0 the defect can capture a hole from the valence-band top, which frees 1.52 eV. The atoms then move, by 0.8 amu^½ Å in mass-weighted distance, and give 0.22 eV to phonons, so the emission peaks at 1.30 eV. Of that relaxation, 0.12 eV is the correction for the cell's size, mostly for the ions' polarisation beyond it. The motion and its forces are only those within the cell. By the forces that set off that motion, the phonons' mean energy is 57 meV, and so the Huang–Rhys factor is 3.9. That makes the band 0.26 eV wide at half its height in the cold, and 0.29 eV at 300 K. The two states' parabolas cross 1.9 eV up, which is the classical barrier to capture without light. Any error in HSE06's gap passes into these energies. Stiff modes rule the phonons' mean energy, so the Huang–Rhys factor is a lower bound. In our tests in GaN, this method's emission peaks were 0.15 to 0.9 eV too low.", "The spin isn't settled, since with two unpaired electrons the charge of −1 lies only about 0.01 eV higher than with none.", "The energy at a charge of −1 turns on whether one of its orbitals shifts with a band edge from r²SCAN to HSE06, so neither that nor its levels are settled. Whether a charge more negative than 0 is stable isn't known, since that turns on an energy that this method can't give.", "These numbers aren't settled, and are only for information. With the Fermi level at the valence-band top, the formation energy came out at 5.49 eV at a charge of −1, 8.00 eV at −2 and 11.23 eV at −3. Counted from the valence-band top, the runs put the level (0/−1) at 1.89 eV.", "The remaining notes are on the crystal's structure and ground state.", "The crystal lies 26 meV per atom above another structure of this formula, a measured one (COD 1008671) in space group P6_3/mmc."], "on_the_method": {"known_error": "Twenty donors' levels were 0.15 eV from measured ones on average, but the seven deeper than 0.1 eV were 0.4 off and the worst 1.4; formation energies were 0.5 eV off for Schottky and Frenkel pairs, nearly all in halides, and a like calculation of neutral oxygen vacancies was 0.8 eV off."}}, "run_times": {"this_property": ["Our DFT code, r²SCAN single point (4 atoms, 256 k-points): 6 s on 4 vCPUs (AMD EPYC).", "Our DFT code, HSE06 single point with band energies (4 atoms, 256 k-points, bands at 2 k-points): 16 s on 16 vCPUs (AMD EPYC).", "Our DFT code, r²SCAN single point with band energies (4 atoms, 500 k-points, bands at 4 k-points): 5 s on 4 vCPUs (AMD EPYC).", "Our DFT code, r²SCAN DFPT Γ-point phonons, permittivity and Born charges with their ground state (4 atoms, 400 k-points, further k-points of its own for the field's response): 21 s on 4 vCPUs (AMD EPYC).", "pydefect, finite-size charge corrections, 26 runs: 2 to 3 s each on 4 vCPUs (AMD EPYC), summing to 53 s.", "Its runs, timed or not, include those on the perfect crystal, and any on an element, but not those behind its hull of competing phases."]}}